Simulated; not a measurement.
{"material": "amorphous Hf₀.₉Nd₀.₁O₁.₉₅ on GaN", "family": "amorphous insulators on GaN and silicon carbide", "design": {"channel": "GaN", "host": "Hf", "guest": "Nd", "share": 0.1, "nitrogen": 0}, "what": "one periodic stack of partly crystallised Hf₀.₉Nd₀.₁O₁.₉₅ and GaN(0001), with two interfaces", "formula": "Ga120Hf32Nd4H18N120O79", "method": "Quenched from the melt with the learned potential PET-MAD, and partly relaxed in r²SCAN (our DFT code) with the channel's inner planes held. The barriers use this stack's line-up, HSE06 edges for the channel, and dielectric-dependent PBE0 edges for the vibrating glass. The channel is two mirrored halves, whose backs are capped with hydrogen and face each other across a gap.", "check_against_measurements": {"summary": "Barriers for holes were compared with 18 photoemission values from three groups, mostly of simple oxides on GaN. A change of insulator within one group's values was 0.63 eV off, against 1.03 eV for predicting no change, but among the metal oxides alone it was hardly better than predicting no change. Barriers for electrons failed the same check (1.6 eV off, no better than no change), and oxynitrides, the interface's own dipole and the other properties are unchecked.", "properties": {"barrier for holes": {"bar": "missed, with an error in a change of 0.63 eV, where 0.5 was allowed and predicting no change gives 1.03", "least_change_taken_as_resolved": "0.65 eV"}}, "failed": {"barrier for electrons": "an error in a change of 1.63 eV, against a bar of 0.50 and 1.60 for predicting no change"}}, "known_limit": "Against 12 measured cases on GaN and SiC, ten of this method's conduction edges were within about 0.8 eV, as often high as low. MgO's was about 3 eV too low, and that of an oxide of Al and Ti 1.5 eV too high. So a change in the barrier for electrons between insulators was no better than predicting none. Where our DFT code holds a lanthanide's 4f shell in the core, it uses pslibrary's PAW files with an added f projector. That projector was set by agreement with VASP, so a repeat in VASP isn't wholly independent.", "caveats": ["The learned potential treated Nd as La. DFT has Nd with its 4f shell in the core, so the edges leave out any 4f levels.", "By our own rule, a cell is partly crystallised if its cations' strongest Bragg peak is over half a perfect crystal's. Glassy ones have 0.15 to 0.4 of it, and some lie between.", "The hybrid's gaps of these glasses can miss those of real films by about 2 eV either way. Silica's is 9.9 eV against a measured 8.9 (Afanas'ev and Stesmans, 2000), and MgO's barriers on GaN are 2.3 eV for holes and 0.1 for electrons, against a measured 1.2 and 2.8 (Supardan and colleagues, 2019)."], "against_photoemission": "This very pair wasn't compared. In the check's HfO₂ on GaN, the barrier for holes is 0.31 eV above the median of 2 series of measurements (whose values span 1.3 eV). This design may miss by another amount.", "quench_ps": 14.1, "partly_crystallised": true, "strongest_bragg_peak_of_the_cations": 0.532, "barriers_ev": {"electrons": 1.792, "holes": 1.178}, "r2scan_gap_at_one_k_point_ev": 2.34, "largest_force_left_ev_angstrom": 0.073, "structure_from_learned_potential": {"lattice_angstrom": [[9.567, 5.524, 0.0], [-9.567, 5.524, 0.0], [0.0, 0.0, 44.54]], "sites_fractional": [["Ga", 0.0081, 0.5046, 0.6291], ["Ga", 0.1687, 0.8341, 0.6286], ["Ga", 0.0093, 0.0052, 0.6297], ["Ga", 0.1714, 0.3394, 0.6291], ["Ga", 0.3422, 0.6778, 0.6312], ["Ga", 0.3366, 0.1712, 0.6285], ["Ga", 0.5027, 0.5041, 0.6303], ["Ga", 0.6703, 0.8403, 0.6311], ["Ga", 0.5087, 0.0103, 0.629], ["Ga", 0.6724, 0.3433, 0.6301], ["Ga", 0.8396, 0.6721, 0.6302], ["Ga", 0.8397, 0.1739, 0.6273], ["N", 0.1738, 0.6712, 0.6151], ["N", 0.3369, 0.0032, 0.6159], ["N", 0.1709, 0.1728, 0.6147], ["N", 0.3391, 0.5084, 0.6161], ["N", 0.5078, 0.8428, 0.615], ["N", 0.5041, 0.3382, 0.6155], ["N", 0.6707, 0.6719, 0.6171], ["N", 0.8398, 0.0043, 0.6159], ["N", 0.6735, 0.1775, 0.6148], ["N", 0.8405, 0.506, 0.6156], ["N", 0.0029, 0.8369, 0.6149], ["N", 0.0067, 0.3394, 0.6145], ["Ga", 0.1681, 0.6671, 0.5715], ["Ga", 0.3339, 0.0002, 0.5716], ["Ga", 0.1667, 0.1673, 0.5712], ["Ga", 0.3343, 0.5016, 0.572], ["Ga", 0.501, 0.8342, 0.5717], ["Ga", 0.5008, 0.3341, 0.5716], ["Ga", 0.6672, 0.6676, 0.5723], ["Ga", 0.8339, 0.9998, 0.5718], ["Ga", 0.6673, 0.1682, 0.5712], ["Ga", 0.8343, 0.5006, 0.5717], ["Ga", 0.9999, 0.8336, 0.5714], ["Ga", 0.0012, 0.3344, 0.571], ["N", 0.0, 0.5, 0.5573], ["N", 0.1667, 0.8333, 0.5573], ["N", 0.0, 0.0, 0.5573], ["N", 0.1667, 0.3333, 0.5573], ["N", 0.3333, 0.6667, 0.5573], ["N", 0.3333, 0.1667, 0.5573], ["N", 0.5, 0.5, 0.5573], ["N", 0.6667, 0.8333, 0.5573], ["N", 0.5, 0.0, 0.5573], ["N", 0.6667, 0.3333, 0.5573], ["N", 0.8333, 0.6667, 0.5573], ["N", 0.8333, 0.1667, 0.5573], ["Ga", 0.0, 0.5, 0.5133], ["Ga", 0.1667, 0.8333, 0.5133], ["Ga", 0.0, 0.0, 0.5133], ["Ga", 0.1667, 0.3333, 0.5133], ["Ga", 0.3333, 0.6667, 0.5133], ["Ga", 0.3333, 0.1667, 0.5133], ["Ga", 0.5, 0.5, 0.5133], ["Ga", 0.6667, 0.8333, 0.5133], ["Ga", 0.5, 0.0, 0.5133], ["Ga", 0.6667, 0.3333, 0.5133], ["Ga", 0.8333, 0.6667, 0.5133], ["Ga", 0.8333, 0.1667, 0.5133], ["N", 0.1667, 0.6667, 0.4989], ["N", 0.3333, 1.0, 0.4989], ["N", 0.1667, 0.1667, 0.4989], ["N", 0.3333, 0.5, 0.4989], ["N", 0.5, 0.8333, 0.4989], ["N", 0.5, 0.3333, 0.4989], ["N", 0.6667, 0.6667, 0.4989], ["N", 0.8333, 1.0, 0.4989], ["N", 0.6667, 0.1667, 0.4989], ["N", 0.8333, 0.5, 0.4989], ["N", 0.0, 0.8333, 0.4989], ["N", 1.0, 0.3333, 0.4989], ["Ga", 0.1667, 0.6667, 0.455], ["Ga", 0.3333, 1.0, 0.455], ["Ga", 0.1667, 0.1667, 0.455], ["Ga", 0.3333, 0.5, 0.455], ["Ga", 0.5, 0.8333, 0.455], ["Ga", 0.5, 0.3333, 0.455], ["Ga", 0.6667, 0.6667, 0.455], ["Ga", 0.8333, 1.0, 0.455], ["Ga", 0.6667, 0.1667, 0.455], ["Ga", 0.8333, 0.5, 0.455], ["Ga", 0.0, 0.8333, 0.455], ["Ga", 1.0, 0.3333, 0.455], ["N", 0.0, 0.5, 0.4406], ["N", 0.1667, 0.8333, 0.4406], ["N", 0.0, 0.0, 0.4406], ["N", 0.1667, 0.3333, 0.4406], ["N", 0.3333, 0.6667, 0.4406], ["N", 0.3333, 0.1667, 0.4406], ["N", 0.5, 0.5, 0.4406], ["N", 0.6667, 0.8333, 0.4406], ["N", 0.5, 0.0, 0.4406], ["N", 0.6667, 0.3333, 0.4406], ["N", 0.8333, 0.6667, 0.4406], ["N", 0.8333, 0.1667, 0.4406], ["Ga", 0.0, 0.5, 0.3967], ["Ga", 0.1667, 0.8333, 0.3967], ["Ga", 0.0, 0.0, 0.3967], ["Ga", 0.1667, 0.3333, 0.3967], ["Ga", 0.3333, 0.6667, 0.3967], ["Ga", 0.3333, 0.1667, 0.3967], ["Ga", 0.5, 0.5, 0.3967], ["Ga", 0.6667, 0.8333, 0.3967], ["Ga", 0.5, 0.0, 0.3967], ["Ga", 0.6667, 0.3333, 0.3967], ["Ga", 0.8333, 0.6667, 0.3967], ["Ga", 0.8333, 0.1667, 0.3967], ["N", 0.1667, 0.6667, 0.3823], ["N", 0.3333, 1.0, 0.3823], ["N", 0.1667, 0.1667, 0.3823], ["N", 0.3333, 0.5, 0.3823], ["N", 0.5, 0.8333, 0.3823], ["N", 0.5, 0.3333, 0.3823], ["N", 0.6667, 0.6667, 0.3823], ["N", 0.8333, 1.0, 0.3823], ["N", 0.6667, 0.1667, 0.3823], ["N", 0.8333, 0.5, 0.3823], ["N", 0.0, 0.8333, 0.3823], ["N", 1.0, 0.3333, 0.3823], ["H", 0.3333, 1.0, 0.3594], ["H", 0.1667, 0.1667, 0.3594], ["H", 0.3333, 0.5, 0.3594], ["H", 0.5, 0.8333, 0.3594], ["H", 0.6667, 0.6667, 0.3594], ["H", 0.6667, 0.1667, 0.3594], ["H", 0.8333, 0.5, 0.3594], ["H", 0.0, 0.8333, 0.3594], ["H", 1.0, 0.3333, 0.3594], ["Ga", 0.9953, 0.4971, 0.0008], ["Ga", 0.1636, 0.8281, 0.9972], ["Ga", 0.0018, 0.9987, 0.9988], ["Ga", 0.1641, 0.331, 0.0004], ["Ga", 0.3271, 0.6624, 0.9993], ["Ga", 0.3323, 0.166, 0.9994], ["Ga", 0.5032, 0.4962, 0.0008], ["Ga", 0.6523, 0.8194, 0.0012], ["Ga", 0.4952, 0.9979, 0.9991], ["Ga", 0.6657, 0.3255, 0.0029], ["Ga", 0.8292, 0.6575, 0.0006], ["Ga", 0.8324, 0.1632, 0.0005], ["N", 0.1636, 0.6652, 0.0144], ["N", 0.3276, 0.9969, 0.0132], ["N", 0.1646, 0.1646, 0.0143], ["N", 0.3341, 0.4979, 0.0132], ["N", 0.4922, 0.8302, 0.0143], ["N", 0.498, 0.3271, 0.0152], ["N", 0.6655, 0.6611, 0.0157], ["N", 0.8284, 0.9912, 0.0122], ["N", 0.6654, 0.1588, 0.0154], ["N", 0.8298, 0.4947, 0.0159], ["N", 0.9972, 0.8288, 0.0128], ["N", 0.9984, 0.3306, 0.0145], ["Ga", 0.1667, 0.6674, 0.058], ["Ga", 0.3323, 0.9994, 0.0575], ["Ga", 0.1667, 0.1663, 0.0582], ["Ga", 0.3337, 0.5002, 0.0579], ["Ga", 0.4987, 0.8333, 0.0582], ["Ga", 0.4993, 0.3322, 0.0587], ["Ga", 0.6668, 0.6658, 0.0589], ["Ga", 0.833, 0.9987, 0.0576], ["Ga", 0.6664, 0.1651, 0.0587], ["Ga", 0.8333, 0.4998, 0.059], ["Ga", 0.0003, 0.8328, 0.0574], ["Ga", 0.9999, 0.3333, 0.0584], ["N", 0.0, 0.5, 0.0727], ["N", 0.1667, 0.8333, 0.0727], ["N", 0.0, 0.0, 0.0727], ["N", 0.1667, 0.3333, 0.0727], ["N", 0.3333, 0.6667, 0.0727], ["N", 0.3333, 0.1667, 0.0727], ["N", 0.5, 0.5, 0.0727], ["N", 0.6667, 0.8333, 0.0727], ["N", 0.5, 0.0, 0.0727], ["N", 0.6667, 0.3333, 0.0727], ["N", 0.8333, 0.6667, 0.0727], ["N", 0.8333, 0.1667, 0.0727], ["Ga", 0.0, 0.5, 0.1166], ["Ga", 0.1667, 0.8333, 0.1166], ["Ga", 0.0, 0.0, 0.1166], ["Ga", 0.1667, 0.3333, 0.1166], ["Ga", 0.3333, 0.6667, 0.1166], ["Ga", 0.3333, 0.1667, 0.1166], ["Ga", 0.5, 0.5, 0.1166], ["Ga", 0.6667, 0.8333, 0.1166], ["Ga", 0.5, 0.0, 0.1166], ["Ga", 0.6667, 0.3333, 0.1166], ["Ga", 0.8333, 0.6667, 0.1166], ["Ga", 0.8333, 0.1667, 0.1166], ["N", 0.1667, 0.6667, 0.131], ["N", 0.3333, 1.0, 0.131], ["N", 0.1667, 0.1667, 0.131], ["N", 0.3333, 0.5, 0.131], ["N", 0.5, 0.8333, 0.131], ["N", 0.5, 0.3333, 0.131], ["N", 0.6667, 0.6667, 0.131], ["N", 0.8333, 1.0, 0.131], ["N", 0.6667, 0.1667, 0.131], ["N", 0.8333, 0.5, 0.131], ["N", 0.0, 0.8333, 0.131], ["N", 1.0, 0.3333, 0.131], ["Ga", 0.1667, 0.6667, 0.1749], ["Ga", 0.3333, 1.0, 0.1749], ["Ga", 0.1667, 0.1667, 0.1749], ["Ga", 0.3333, 0.5, 0.1749], ["Ga", 0.5, 0.8333, 0.1749], ["Ga", 0.5, 0.3333, 0.1749], ["Ga", 0.6667, 0.6667, 0.1749], ["Ga", 0.8333, 1.0, 0.1749], ["Ga", 0.6667, 0.1667, 0.1749], ["Ga", 0.8333, 0.5, 0.1749], ["Ga", 0.0, 0.8333, 0.1749], ["Ga", 1.0, 0.3333, 0.1749], ["N", 0.0, 0.5, 0.1893], ["N", 0.1667, 0.8333, 0.1893], ["N", 0.0, 0.0, 0.1893], ["N", 0.1667, 0.3333, 0.1893], ["N", 0.3333, 0.6667, 0.1893], ["N", 0.3333, 0.1667, 0.1893], ["N", 0.5, 0.5, 0.1893], ["N", 0.6667, 0.8333, 0.1893], ["N", 0.5, 0.0, 0.1893], ["N", 0.6667, 0.3333, 0.1893], ["N", 0.8333, 0.6667, 0.1893], ["N", 0.8333, 0.1667, 0.1893], ["Ga", 0.0, 0.5, 0.2332], ["Ga", 0.1667, 0.8333, 0.2332], ["Ga", 0.0, 0.0, 0.2332], ["Ga", 0.1667, 0.3333, 0.2332], ["Ga", 0.3333, 0.6667, 0.2332], ["Ga", 0.3333, 0.1667, 0.2332], ["Ga", 0.5, 0.5, 0.2332], ["Ga", 0.6667, 0.8333, 0.2332], ["Ga", 0.5, 0.0, 0.2332], ["Ga", 0.6667, 0.3333, 0.2332], ["Ga", 0.8333, 0.6667, 0.2332], ["Ga", 0.8333, 0.1667, 0.2332], ["N", 0.1667, 0.6667, 0.2476], ["N", 0.3333, 1.0, 0.2476], ["N", 0.1667, 0.1667, 0.2476], ["N", 0.3333, 0.5, 0.2476], ["N", 0.5, 0.8333, 0.2476], ["N", 0.5, 0.3333, 0.2476], ["N", 0.6667, 0.6667, 0.2476], ["N", 0.8333, 1.0, 0.2476], ["N", 0.6667, 0.1667, 0.2476], ["N", 0.8333, 0.5, 0.2476], ["N", 0.0, 0.8333, 0.2476], ["N", 1.0, 0.3333, 0.2476], ["H", 0.3333, 1.0, 0.2705], ["H", 0.1667, 0.1667, 0.2705], ["H", 0.3333, 0.5, 0.2705], ["H", 0.5, 0.8333, 0.2705], ["H", 0.6667, 0.6667, 0.2705], ["H", 0.6667, 0.1667, 0.2705], ["H", 0.8333, 0.5, 0.2705], ["H", 0.0, 0.8333, 0.2705], ["H", 1.0, 0.3333, 0.2705], ["O", 0.893, 0.022, 0.8988], ["O", 0.5431, 0.4488, 0.7829], ["O", 0.312, 0.2016, 0.7911], ["O", 0.1644, 0.1884, 0.9089], ["O", 0.1633, 0.3263, 0.9582], ["Hf", 0.7, 0.9832, 0.8813], ["O", 0.8412, 0.6515, 0.672], ["O", 0.8893, 0.3569, 0.7175], ["O", 0.703, 0.2556, 0.8458], ["O", 0.166, 0.8343, 0.8432], ["O", 0.8431, 0.5703, 0.7288], ["O", 0.0358, 0.5163, 0.6706], ["Nd", 0.4686, 0.5945, 0.7571], ["Hf", 0.9322, 0.113, 0.7601], ["O", 0.5514, 0.3873, 0.8472], ["Hf", 0.1891, 0.0017, 0.9318], ["Hf", 0.6964, 0.4843, 0.8132], ["O", 0.1829, 0.3519, 0.6707], ["O", 0.3685, 0.4954, 0.8496], ["O", 0.2753, 0.4507, 0.723], ["Nd", 0.6074, 0.0704, 0.8094], ["O", 0.5007, 0.0187, 0.9584], ["O", 0.4234, 0.0683, 0.8383], ["Hf", 0.9116, 0.7116, 0.8729], ["O", 0.7418, 0.6158, 0.9009], ["Hf", 0.5363, 0.2279, 0.8727], ["Hf", 0.8628, 0.0256, 0.6923], ["O", 0.0355, 0.8891, 0.8998], ["O", 0.2835, 0.1649, 0.7269], ["Hf", 0.3313, 0.3324, 0.6978], ["O", 0.142, 0.5594, 0.8369], ["O", 0.9133, 0.5112, 0.7871], ["O", 0.5073, 0.4522, 0.9597], ["O", 0.1162, 0.8372, 0.7838], ["O", 0.3037, 0.6584, 0.9577], ["Hf", 0.6686, 0.458, 0.9353], ["O", 0.3134, 0.761, 0.9048], ["O", 0.8129, 0.1932, 0.7734], ["O", 0.4326, 0.7893, 0.7388], ["O", 0.3757, 0.7234, 0.6709], ["O", 0.6797, 0.871, 0.6725], ["Nd", 0.8079, 0.8298, 0.9344], ["Hf", 0.057, 0.0661, 0.8695], ["Hf", 0.8073, 0.3606, 0.7579], ["O", 0.6805, 0.3594, 0.6723], ["O", 0.6403, 0.2942, 0.7882], ["Hf", 0.258, 0.011, 0.8097], ["O", 0.9292, 0.883, 0.8468], ["O", 0.3443, 0.9398, 0.7123], ["O", 0.5537, 0.0455, 0.8874], ["O", 0.3155, 0.1672, 0.6698], ["O", 0.1632, 0.8351, 0.9546], ["O", 0.5436, 0.0471, 0.67], ["Hf", 0.0727, 0.6643, 0.8116], ["O", 0.3305, 0.0551, 0.8971], ["Hf", 0.6755, 0.5288, 0.7], ["Hf", 0.3374, 0.8968, 0.8721], ["Hf", 0.7042, 0.2093, 0.6951], ["O", 0.6977, 0.0363, 0.7158], ["Nd", 0.9396, 0.3892, 0.8655], ["O", 0.5965, 0.7465, 0.9624], ["O", 0.0091, 0.2119, 0.7195], ["O", 0.8425, 0.1749, 0.9581], ["O", 0.4101, 0.5469, 0.9137], ["O", 0.6943, 0.689, 0.7268], ["O", 0.0782, 0.2095, 0.7879], ["O", 0.7994, 0.6321, 0.9593], ["O", 0.7409, 0.9843, 0.8369], ["Hf", 0.2051, 0.9976, 0.6984], ["Hf", 0.4705, 0.7456, 0.9283], ["O", 0.8471, 0.9208, 0.7803], ["Hf", 0.6639, 0.1465, 0.9339], ["Hf", 0.5345, 0.5459, 0.8754], ["Hf", 0.0944, 0.416, 0.7043], ["O", 0.3931, 0.0211, 0.7754], ["O", 0.4352, 0.8315, 0.8445], ["Hf", 0.8741, 0.7758, 0.7504], ["O", 0.9917, 0.5161, 0.9606], ["O", 0.1377, 0.6212, 0.7255], ["Hf", 0.3315, 0.3518, 0.9333], ["O", 0.6761, 0.3131, 0.9616], ["O", 0.0636, 0.2381, 0.8509], ["O", 0.6811, 0.3149, 0.9064], ["O", 0.5005, 0.4086, 0.7264], ["O", 0.894, 0.5756, 0.8404], ["O", 0.3167, 0.1748, 0.9571], ["O", 0.5502, 0.7349, 0.8031], ["Hf", 0.498, 0.8762, 0.6977], ["O", 0.6039, 0.7649, 0.8875], ["O", 0.0048, 0.618, 0.8957], ["Hf", 0.2234, 0.3003, 0.8184], ["Hf", 0.7505, 0.817, 0.8181], ["O", 0.502, 0.484, 0.6722], ["Hf", 0.9946, 0.218, 0.9265], ["Hf", 0.4665, 0.2602, 0.7606], ["O", 0.2145, 0.1233, 0.841], ["Hf", 0.3501, 0.6412, 0.8236], ["O", 0.7929, 0.6773, 0.7904], ["O", 0.2604, 0.7107, 0.7896], ["O", 0.6243, 0.2569, 0.7316], ["O", 0.0188, 0.0067, 0.6715], ["O", 0.2986, 0.4782, 0.7938], ["O", 0.8262, 0.1938, 0.8998], ["Hf", 0.1243, 0.6071, 0.9292], ["O", 0.0151, 0.0058, 0.9564], ["O", 0.4853, 0.3672, 0.9028], ["O", 0.9162, 0.9567, 0.7286], ["O", 0.14, 0.8234, 0.6698], ["Hf", 0.0124, 0.6559, 0.6975], ["O", 0.6496, 0.9457, 0.9264], ["O", 0.6979, 0.6439, 0.8443], ["Hf", 0.2662, 0.8144, 0.7509], ["O", 0.8536, 0.1875, 0.6689], ["O", 0.0682, 0.8294, 0.7261], ["O", 0.0782, 0.4161, 0.9108]]}, "structure_after_r2scan": {"lattice_angstrom": [[9.567, 5.524, 0.0], [-9.567, 5.524, 0.0], [0.0, 0.0, 44.54]], "sites_fractional": [["Ga", 0.0065, 0.5037, 0.6294], ["Ga", 0.1672, 0.8331, 0.6289], ["Ga", 0.0074, 0.0042, 0.6299], ["Ga", 0.1698, 0.3382, 0.6294], ["Ga", 0.341, 0.6766, 0.6315], ["Ga", 0.3349, 0.17, 0.6289], ["Ga", 0.5008, 0.5026, 0.6306], ["Ga", 0.6687, 0.8393, 0.6313], ["Ga", 0.5071, 0.0091, 0.6294], ["Ga", 0.6709, 0.3423, 0.6306], ["Ga", 0.8375, 0.6708, 0.6305], ["Ga", 0.8385, 0.1735, 0.6278], ["N", 0.1725, 0.6703, 0.6154], ["N", 0.3356, 0.0023, 0.6161], ["N", 0.1697, 0.1719, 0.6149], ["N", 0.3376, 0.5072, 0.6163], ["N", 0.5063, 0.842, 0.6152], ["N", 0.5027, 0.3371, 0.6157], ["N", 0.6689, 0.6707, 0.6172], ["N", 0.8383, 0.0039, 0.616], ["N", 0.6722, 0.1766, 0.6151], ["N", 0.8391, 0.5052, 0.6158], ["N", 0.0014, 0.8359, 0.6151], ["N", 0.0054, 0.3387, 0.6147], ["Ga", 0.168, 0.6671, 0.5718], ["Ga", 0.3337, 0.0001, 0.5718], ["Ga", 0.1666, 0.1673, 0.5714], ["Ga", 0.3341, 0.5015, 0.5722], ["Ga", 0.5008, 0.8342, 0.5719], ["Ga", 0.5006, 0.334, 0.5718], ["Ga", 0.667, 0.6674, 0.5725], ["Ga", 0.8338, 0.9999, 0.572], ["Ga", 0.6672, 0.1682, 0.5715], ["Ga", 0.8341, 0.5006, 0.5719], ["Ga", 0.9997, 0.8335, 0.5716], ["Ga", 0.0011, 0.3344, 0.5712], ["N", 0.0, 0.5, 0.5573], ["N", 0.1667, 0.8333, 0.5573], ["N", 0.0, 0.0, 0.5573], ["N", 0.1667, 0.3333, 0.5573], ["N", 0.3333, 0.6667, 0.5573], ["N", 0.3333, 0.1667, 0.5573], ["N", 0.5, 0.5, 0.5573], ["N", 0.6667, 0.8333, 0.5573], ["N", 0.5, 0.0, 0.5573], ["N", 0.6667, 0.3333, 0.5573], ["N", 0.8333, 0.6667, 0.5573], ["N", 0.8333, 0.1667, 0.5573], ["Ga", 0.0, 0.5, 0.5133], ["Ga", 0.1667, 0.8333, 0.5133], ["Ga", 0.0, 0.0, 0.5133], ["Ga", 0.1667, 0.3333, 0.5133], ["Ga", 0.3333, 0.6667, 0.5133], ["Ga", 0.3333, 0.1667, 0.5133], ["Ga", 0.5, 0.5, 0.5133], ["Ga", 0.6667, 0.8333, 0.5133], ["Ga", 0.5, 0.0, 0.5133], ["Ga", 0.6667, 0.3333, 0.5133], ["Ga", 0.8333, 0.6667, 0.5133], ["Ga", 0.8333, 0.1667, 0.5133], ["N", 0.1667, 0.6667, 0.4989], ["N", 0.3333, 1.0, 0.4989], ["N", 0.1667, 0.1667, 0.4989], ["N", 0.3333, 0.5, 0.4989], ["N", 0.5, 0.8333, 0.4989], ["N", 0.5, 0.3333, 0.4989], ["N", 0.6667, 0.6667, 0.4989], ["N", 0.8333, 1.0, 0.4989], ["N", 0.6667, 0.1667, 0.4989], ["N", 0.8333, 0.5, 0.4989], ["N", 0.0, 0.8333, 0.4989], ["N", 1.0, 0.3333, 0.4989], ["Ga", 0.1667, 0.6667, 0.455], ["Ga", 0.3333, 1.0, 0.455], ["Ga", 0.1667, 0.1667, 0.455], ["Ga", 0.3333, 0.5, 0.455], ["Ga", 0.5, 0.8333, 0.455], ["Ga", 0.5, 0.3333, 0.455], ["Ga", 0.6667, 0.6667, 0.455], ["Ga", 0.8333, 1.0, 0.455], ["Ga", 0.6667, 0.1667, 0.455], ["Ga", 0.8333, 0.5, 0.455], ["Ga", 0.0, 0.8333, 0.455], ["Ga", 1.0, 0.3333, 0.455], ["N", 0.0, 0.5, 0.4406], ["N", 0.1667, 0.8333, 0.4406], ["N", 0.0, 0.0, 0.4406], ["N", 0.1667, 0.3333, 0.4406], ["N", 0.3333, 0.6667, 0.4406], ["N", 0.3333, 0.1667, 0.4406], ["N", 0.5, 0.5, 0.4406], ["N", 0.6667, 0.8333, 0.4406], ["N", 0.5, 0.0, 0.4406], ["N", 0.6667, 0.3333, 0.4406], ["N", 0.8333, 0.6667, 0.4406], ["N", 0.8333, 0.1667, 0.4406], ["Ga", 0.0, 0.5, 0.3967], ["Ga", 0.1667, 0.8333, 0.3967], ["Ga", 0.0, 0.0, 0.3967], ["Ga", 0.1667, 0.3333, 0.3967], ["Ga", 0.3333, 0.6667, 0.3967], ["Ga", 0.3333, 0.1667, 0.3967], ["Ga", 0.5, 0.5, 0.3967], ["Ga", 0.6667, 0.8333, 0.3967], ["Ga", 0.5, 0.0, 0.3967], ["Ga", 0.6667, 0.3333, 0.3967], ["Ga", 0.8333, 0.6667, 0.3967], ["Ga", 0.8333, 0.1667, 0.3967], ["N", 0.1667, 0.6667, 0.3823], ["N", 0.3333, 1.0, 0.3823], ["N", 0.1667, 0.1667, 0.3823], ["N", 0.3333, 0.5, 0.3823], ["N", 0.5, 0.8333, 0.3823], ["N", 0.5, 0.3333, 0.3823], ["N", 0.6667, 0.6667, 0.3823], ["N", 0.8333, 1.0, 0.3823], ["N", 0.6667, 0.1667, 0.3823], ["N", 0.8333, 0.5, 0.3823], ["N", 0.0, 0.8333, 0.3823], ["N", 1.0, 0.3333, 0.3823], ["H", 0.3333, 1.0, 0.3594], ["H", 0.1667, 0.1667, 0.3594], ["H", 0.3333, 0.5, 0.3594], ["H", 0.5, 0.8333, 0.3594], ["H", 0.6667, 0.6667, 0.3594], ["H", 0.6667, 0.1667, 0.3594], ["H", 0.8333, 0.5, 0.3594], ["H", 0.0, 0.8333, 0.3594], ["H", 1.0, 0.3333, 0.3594], ["Ga", 0.9951, 0.4976, 0.0007], ["Ga", 0.1631, 0.8288, 0.9977], ["Ga", 0.9981, 0.9969, 0.9985], ["Ga", 0.1624, 0.3297, 0.0001], ["Ga", 0.3257, 0.6616, 0.9992], ["Ga", 0.3304, 0.1646, 0.9993], ["Ga", 0.5016, 0.4955, 0.0005], ["Ga", 0.6519, 0.8186, 0.0008], ["Ga", 0.4945, 0.9975, 0.9995], ["Ga", 0.6648, 0.3254, 0.0029], ["Ga", 0.8282, 0.6575, 0.0001], ["Ga", 0.8312, 0.163, 0.0007], ["N", 0.1632, 0.6653, 0.0144], ["N", 0.3273, 0.997, 0.0136], ["N", 0.1623, 0.1629, 0.0142], ["N", 0.3326, 0.4968, 0.0132], ["N", 0.4916, 0.8289, 0.0142], ["N", 0.4967, 0.3265, 0.0151], ["N", 0.6641, 0.6601, 0.0156], ["N", 0.8266, 0.9909, 0.0126], ["N", 0.6648, 0.159, 0.0155], ["N", 0.8294, 0.4949, 0.0157], ["N", 0.9959, 0.8287, 0.0129], ["N", 0.9976, 0.3306, 0.0145], ["Ga", 0.1666, 0.6674, 0.0579], ["Ga", 0.3323, 0.9995, 0.0576], ["Ga", 0.1662, 0.166, 0.058], ["Ga", 0.3335, 0.5, 0.0577], ["Ga", 0.4986, 0.8331, 0.058], ["Ga", 0.4991, 0.3321, 0.0585], ["Ga", 0.6667, 0.6656, 0.0587], ["Ga", 0.8327, 0.9985, 0.0575], ["Ga", 0.6663, 0.1652, 0.0587], ["Ga", 0.8332, 0.5, 0.0588], ["Ga", 0.9999, 0.8328, 0.0573], ["Ga", 0.9999, 0.3334, 0.0583], ["N", 0.0, 0.5, 0.0727], ["N", 0.1667, 0.8333, 0.0727], ["N", 0.0, 0.0, 0.0727], ["N", 0.1667, 0.3333, 0.0727], ["N", 0.3333, 0.6667, 0.0727], ["N", 0.3333, 0.1667, 0.0727], ["N", 0.5, 0.5, 0.0727], ["N", 0.6667, 0.8333, 0.0727], ["N", 0.5, 0.0, 0.0727], ["N", 0.6667, 0.3333, 0.0727], ["N", 0.8333, 0.6667, 0.0727], ["N", 0.8333, 0.1667, 0.0727], ["Ga", 0.0, 0.5, 0.1166], ["Ga", 0.1667, 0.8333, 0.1166], ["Ga", 0.0, 0.0, 0.1166], ["Ga", 0.1667, 0.3333, 0.1166], ["Ga", 0.3333, 0.6667, 0.1166], ["Ga", 0.3333, 0.1667, 0.1166], ["Ga", 0.5, 0.5, 0.1166], ["Ga", 0.6667, 0.8333, 0.1166], ["Ga", 0.5, 0.0, 0.1166], ["Ga", 0.6667, 0.3333, 0.1166], ["Ga", 0.8333, 0.6667, 0.1166], ["Ga", 0.8333, 0.1667, 0.1166], ["N", 0.1667, 0.6667, 0.131], ["N", 0.3333, 1.0, 0.131], ["N", 0.1667, 0.1667, 0.131], ["N", 0.3333, 0.5, 0.131], ["N", 0.5, 0.8333, 0.131], ["N", 0.5, 0.3333, 0.131], ["N", 0.6667, 0.6667, 0.131], ["N", 0.8333, 1.0, 0.131], ["N", 0.6667, 0.1667, 0.131], ["N", 0.8333, 0.5, 0.131], ["N", 0.0, 0.8333, 0.131], ["N", 1.0, 0.3333, 0.131], ["Ga", 0.1667, 0.6667, 0.1749], ["Ga", 0.3333, 1.0, 0.1749], ["Ga", 0.1667, 0.1667, 0.1749], ["Ga", 0.3333, 0.5, 0.1749], ["Ga", 0.5, 0.8333, 0.1749], ["Ga", 0.5, 0.3333, 0.1749], ["Ga", 0.6667, 0.6667, 0.1749], ["Ga", 0.8333, 1.0, 0.1749], ["Ga", 0.6667, 0.1667, 0.1749], ["Ga", 0.8333, 0.5, 0.1749], ["Ga", 0.0, 0.8333, 0.1749], ["Ga", 1.0, 0.3333, 0.1749], ["N", 0.0, 0.5, 0.1893], ["N", 0.1667, 0.8333, 0.1893], ["N", 0.0, 0.0, 0.1893], ["N", 0.1667, 0.3333, 0.1893], ["N", 0.3333, 0.6667, 0.1893], ["N", 0.3333, 0.1667, 0.1893], ["N", 0.5, 0.5, 0.1893], ["N", 0.6667, 0.8333, 0.1893], ["N", 0.5, 0.0, 0.1893], ["N", 0.6667, 0.3333, 0.1893], ["N", 0.8333, 0.6667, 0.1893], ["N", 0.8333, 0.1667, 0.1893], ["Ga", 0.0, 0.5, 0.2332], ["Ga", 0.1667, 0.8333, 0.2332], ["Ga", 0.0, 0.0, 0.2332], ["Ga", 0.1667, 0.3333, 0.2332], ["Ga", 0.3333, 0.6667, 0.2332], ["Ga", 0.3333, 0.1667, 0.2332], ["Ga", 0.5, 0.5, 0.2332], ["Ga", 0.6667, 0.8333, 0.2332], ["Ga", 0.5, 0.0, 0.2332], ["Ga", 0.6667, 0.3333, 0.2332], ["Ga", 0.8333, 0.6667, 0.2332], ["Ga", 0.8333, 0.1667, 0.2332], ["N", 0.1667, 0.6667, 0.2476], ["N", 0.3333, 1.0, 0.2476], ["N", 0.1667, 0.1667, 0.2476], ["N", 0.3333, 0.5, 0.2476], ["N", 0.5, 0.8333, 0.2476], ["N", 0.5, 0.3333, 0.2476], ["N", 0.6667, 0.6667, 0.2476], ["N", 0.8333, 1.0, 0.2476], ["N", 0.6667, 0.1667, 0.2476], ["N", 0.8333, 0.5, 0.2476], ["N", 0.0, 0.8333, 0.2476], ["N", 1.0, 0.3333, 0.2476], ["H", 0.3333, 1.0, 0.2705], ["H", 0.1667, 0.1667, 0.2705], ["H", 0.3333, 0.5, 0.2705], ["H", 0.5, 0.8333, 0.2705], ["H", 0.6667, 0.6667, 0.2705], ["H", 0.6667, 0.1667, 0.2705], ["H", 0.8333, 0.5, 0.2705], ["H", 0.0, 0.8333, 0.2705], ["H", 1.0, 0.3333, 0.2705], ["O", 0.8869, 0.0172, 0.8984], ["O", 0.5368, 0.4446, 0.783], ["O", 0.3054, 0.1941, 0.7911], ["O", 0.1587, 0.1816, 0.9088], ["O", 0.1589, 0.3226, 0.9582], ["Hf", 0.6951, 0.9815, 0.8811], ["O", 0.8356, 0.6504, 0.6723], ["O", 0.8831, 0.3523, 0.7187], ["O", 0.6994, 0.2442, 0.8468], ["O", 0.1567, 0.8251, 0.8439], ["O", 0.8381, 0.5688, 0.7286], ["O", 0.0285, 0.5124, 0.671], ["Nd", 0.4601, 0.5869, 0.7568], ["Hf", 0.9241, 0.1061, 0.7605], ["O", 0.5486, 0.3823, 0.8476], ["Hf", 0.1816, 0.9985, 0.9316], ["Hf", 0.6898, 0.4799, 0.8131], ["O", 0.1771, 0.3475, 0.6709], ["O", 0.365, 0.4918, 0.8497], ["O", 0.2683, 0.4459, 0.7235], ["Nd", 0.5997, 0.0665, 0.8105], ["O", 0.5011, 0.018, 0.9591], ["O", 0.4164, 0.0629, 0.839], ["Hf", 0.9095, 0.7068, 0.8726], ["O", 0.7388, 0.6136, 0.9009], ["Hf", 0.5325, 0.2228, 0.8729], ["Hf", 0.8596, 0.0236, 0.6924], ["O", 0.0254, 0.8811, 0.9005], ["O", 0.2793, 0.1614, 0.7274], ["Hf", 0.326, 0.3292, 0.6982], ["O", 0.1354, 0.5503, 0.8369], ["O", 0.908, 0.5025, 0.787], ["O", 0.502, 0.4488, 0.9596], ["O", 0.1111, 0.8293, 0.7841], ["O", 0.3027, 0.6556, 0.9578], ["Hf", 0.6647, 0.4559, 0.9352], ["O", 0.3095, 0.7564, 0.905], ["O", 0.8004, 0.1796, 0.7747], ["O", 0.4274, 0.7801, 0.7389], ["O", 0.372, 0.7193, 0.6713], ["O", 0.6767, 0.8685, 0.6726], ["Nd", 0.801, 0.8234, 0.9321], ["Hf", 0.05, 0.0614, 0.869], ["Hf", 0.7984, 0.3481, 0.7592], ["O", 0.677, 0.3568, 0.6727], ["O", 0.6323, 0.2875, 0.7892], ["Hf", 0.2523, 0.0041, 0.8098], ["O", 0.9215, 0.8769, 0.847], ["O", 0.3414, 0.9355, 0.7132], ["O", 0.5469, 0.0406, 0.8883], ["O", 0.312, 0.1645, 0.6702], ["O", 0.1626, 0.8402, 0.9557], ["O", 0.5386, 0.0437, 0.6705], ["Hf", 0.0657, 0.6549, 0.8116], ["O", 0.3217, 0.0477, 0.8972], ["Hf", 0.6702, 0.5273, 0.7007], ["Hf", 0.3311, 0.891, 0.8722], ["Hf", 0.6993, 0.2069, 0.6955], ["O", 0.6923, 0.0333, 0.7161], ["Nd", 0.9363, 0.3857, 0.866], ["O", 0.5979, 0.746, 0.962], ["O", 0.0023, 0.2068, 0.7201], ["O", 0.8396, 0.1735, 0.9585], ["O", 0.406, 0.5435, 0.9137], ["O", 0.6845, 0.683, 0.7282], ["O", 0.0704, 0.2057, 0.7881], ["O", 0.7951, 0.6313, 0.9592], ["O", 0.7299, 0.9761, 0.8365], ["Hf", 0.2039, 0.9944, 0.6989], ["Hf", 0.4692, 0.7439, 0.9283], ["O", 0.8496, 0.9168, 0.7811], ["Hf", 0.6619, 0.145, 0.934], ["Hf", 0.5298, 0.541, 0.8754], ["Hf", 0.0874, 0.411, 0.7045], ["O", 0.3906, 0.0125, 0.7768], ["O", 0.43, 0.8268, 0.8445], ["Hf", 0.8687, 0.7709, 0.7508], ["O", 0.9943, 0.516, 0.9605], ["O", 0.1315, 0.6178, 0.7256], ["Hf", 0.3265, 0.3482, 0.9329], ["O", 0.6742, 0.3131, 0.9617], ["O", 0.0577, 0.2343, 0.8511], ["O", 0.6776, 0.3126, 0.9064], ["O", 0.4944, 0.4059, 0.7268], ["O", 0.8869, 0.5657, 0.8407], ["O", 0.3102, 0.1713, 0.9573], ["O", 0.5439, 0.7281, 0.802], ["Hf", 0.4946, 0.872, 0.6981], ["O", 0.6039, 0.7623, 0.8886], ["O", 0.0011, 0.6106, 0.8956], ["Hf", 0.2172, 0.2946, 0.8181], ["Hf", 0.7435, 0.8113, 0.8177], ["O", 0.4971, 0.4811, 0.6724], ["Hf", 0.9882, 0.2089, 0.9265], ["Hf", 0.4613, 0.2568, 0.7609], ["O", 0.2069, 0.1162, 0.8408], ["Hf", 0.3453, 0.6358, 0.8232], ["O", 0.7896, 0.6721, 0.7907], ["O", 0.2546, 0.7032, 0.7899], ["O", 0.6175, 0.2519, 0.7321], ["O", 0.0143, 0.005, 0.6716], ["O", 0.2937, 0.4725, 0.7937], ["O", 0.8227, 0.1911, 0.9], ["Hf", 0.1227, 0.5966, 0.9281], ["O", 0.0018, 0.0014, 0.9559], ["O", 0.4802, 0.362, 0.9029], ["O", 0.9053, 0.9496, 0.7287], ["O", 0.1382, 0.8214, 0.67], ["Hf", 0.0071, 0.6539, 0.6977], ["O", 0.648, 0.944, 0.9264], ["O", 0.6906, 0.6387, 0.844], ["Hf", 0.2624, 0.8068, 0.7512], ["O", 0.8511, 0.1877, 0.6694], ["O", 0.0637, 0.8281, 0.7261], ["O", 0.0746, 0.4084, 0.9103]]}, "definitions": "The barrier for holes is the channel's valence edge less the insulator's, and that for electrons is the insulator's conduction edge less the channel's. By our own rule, the glass's valence edge passes over one filled level for every 20 anions, which in oxides usually puts it 0.2 to 0.7 eV under the highest, and with nitrogen can put it further. Its conduction edge passes over up to as many empty levels that are spread over fewer than ten atoms.", "run_times": ["r²SCAN and HSE06 on the channel's crystal in our DFT code (4 atoms): 11 s on 16 vCPUs (Intel Xeon).", "melt, quench and vibrations of the glass with PET-MAD, 6 runs (106 atoms): 1,720 to 1,969 s each on 4 vCPUs (AMD EPYC).", "r²SCAN relaxation of the glass in our DFT code, 6 runs (106 atoms): 198 to 349 s each on 16 vCPUs (AMD EPYC, Intel Xeon).", "levels of the glass in our DFT code, once with HSE06 and twice with dielectric-dependent PBE0, 6 runs (106 atoms): 651 to 879 s each on 16 vCPUs (AMD EPYC, Intel Xeon).", "melt and quench of the insulator on the channel with PET-MAD, 10 runs (283 atoms): 747 to 3,498 s each on 16 vCPUs (AMD EPYC, Intel Xeon).", "r²SCAN relaxation of the stack in our DFT code, 10 runs (373 atoms): 627 to 1,147 s each on 16 vCPUs (Intel Xeon)."]}